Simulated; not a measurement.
{"formula": "Sr3RhIn3Ge2", "space_group": "P-62m", "property": "relaxed structure and formation energy", "method": {"name": "r²SCAN", "program": "dft", "known_error": "On alloys and other crystals with few anions or none in our tests, it missed measured formation enthalpies by 0.05 eV per atom and volumes by 1.5% on average. Its competing phases and elements may have used any of our builds. Put on one zero, their energies agreed within 0.13 meV per atom in nine of ten, but about one magnetic run in fifty ended in another state."}, "notes": ["A learned potential took the relaxation's first steps, and DFT finished it. No distortion of lower symmetry was looked for, except any that an order of spins or orbitals brings, so the crystal may be unstable against one.", "The hull is built from a list of measured and predicted phases of these elements, in the same method. Most of those were relaxed by a learned potential and then loosely by DFT, which in a few left the potential's cell as it was.", "In our tests the cohesive energies of 22 transition metals missed by 0.4 eV per atom on average, and a compound carries its elements' errors in proportion.", "The states at the Fermi level are averaged over about 0.1 eV.", "The formation energy is relative to fcc Sr (ferromagnetic in r²SCAN, unlike the real metal; the moments lower that metal by about 8 meV per Sr atom), fcc Rh, tetragonal In and diamond Ge.", "Our list of phases has no other structure of this formula, so none was compared."], "structure": {"cell": {"a": 7.494, "c": 4.653}, "sites": [["Sr", "3f", 0.414, 0, 0], ["Rh", "1a", 0, 0, 0], ["In", "3g", 0.765, 0, 0.5], ["Ge", "2d", "1/3", "2/3", 0.5]], "relaxed_in": "r²SCAN", "before_relaxation": {"source": "a calculated one from the Alexandria database", "space_group": "P-62m", "cell": {"a": 7.584, "c": 4.645}, "sites": [["Sr", "3f", 0.4141, 0, 0], ["Rh", "1a", 0, 0, 0], ["In", "3g", 0.7634, 0, 0.5], ["Ge", "2d", "1/3", "2/3", 0.5]]}}, "values": {"formation_energy_eV_per_atom": -0.608, "energy_above_hull_meV_per_atom": 99, "cohesive_energy_eV_per_atom": 3.47, "band_gap_eV": 0.0, "states_at_fermi_level_per_eV_per_atom": 0.68, "unenhanced_sommerfeld_coefficient_mJ_per_K2_per_mol_of_atoms": 1.61, "density_g_per_cm3": 6.28, "volume_Å3_per_atom": 25.15, "magnetic_order": "none", "dimensions_of_bonding": 3, "is_polar": false, "nearest_neighbours_Å": {"Rh–In": 2.92, "In–Ge": 2.94, "Sr–Rh": 3.1}, "neighbours": {"Sr": "1 Rh at 3.10 Å, 4 Ge at 3.24 Å, 6 In (2 at 3.51 and 4 at 3.56 Å) and 4 Sr at 3.91 Å", "Rh": "6 In at 2.92 Å and 3 Sr at 3.10 Å", "In": "2 Rh at 2.92 Å, 2 Ge at 2.94 Å, 2 In at 3.05 Å and 6 Sr (2 at 3.51 and 4 at 3.56 Å)", "Ge": "3 In at 2.94 Å and 6 Sr at 3.24 Å"}, "lowest_mixture_of_other_formulas": [{"formula": "SrIn2", "space_group": "P6_3/mmc", "share_of_atoms": 0.5, "formation_energy_eV_per_atom": -0.621, "structure_is_from": "the Materials Project"}, {"formula": "SrRh2Ge2", "space_group": "I4/mmm", "share_of_atoms": 0.278, "formation_energy_eV_per_atom": -0.85, "structure_is_from": "the Materials Project"}, {"formula": "SrGe", "space_group": "Cmcm", "share_of_atoms": 0.222, "formation_energy_eV_per_atom": -0.721, "structure_is_from": "the Materials Project"}], "energy_above_that_mixture_meV_per_atom": 99}, "notes_on_the_results": {"notes": ["No moments survive from a start with parallel spins."]}, "run_times": {"relaxation_and_ground_state": ["The learned potential PET-MAD, first guess at the structure, which DFT may not use (9 atoms): 10 s on 4 vCPUs (AMD EPYC).", "r²SCAN single point, 4 runs (9 atoms): from 22 s (200 k-points, light settings) to 41 s (539 k-points) on 4 vCPUs (Intel Xeon), summing to 2.2 min.", "r²SCAN relaxation (9 atoms, 200 k-points, 4 steps): 52 s on 4 vCPUs (Intel Xeon).", "r²SCAN relaxation (9 atoms, 539 k-points, 5 steps): 28 s on 16 vCPUs (Intel Xeon).", "r²SCAN single point with band energies (9 atoms, 243 k-points, bands at 108 k-points): 22 s on 16 vCPUs (Intel Xeon).", "Together these used 26 vCPU-minutes."]}}